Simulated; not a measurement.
{"formula": "BaSrCuO4", "space_group": "I4mm", "property": "magnetic ground state among collinear orders", "method": {"name": "r²SCAN", "program": "dft", "known_error": "On oxides and halides that come out as metals without a U in our tests, it told rightly whether a magnet has a net moment or is an antiferromagnet in 25 of 44, and gave moments to 32 of 38 that have no magnetic order. Its competing phases and elements may have used any of our builds. Put on one zero, their energies agreed within 0.13 meV per atom in nine of ten, but about one magnetic run in fifty ended in another state."}, "caution": "Some of these results are doubtful; see the notes after them.", "structure": {"cell": {"a": 3.934, "c": 12.598}, "sites": [["Ba", "2a", 0, 0, 0], ["Sr", "2a", 0, 0, 0.2816], ["Cu", "2a", 0, 0, 0.6445], ["O", "2a", 0, 0, 0.4917], ["O", "2a", 0, 0, 0.7945], ["O", "4b", 0, 0.5, 0.1505]], "relaxed_in": "r²SCAN", "starting_structure": "a calculated one from the Alexandria database"}, "values": {"magnetic_order": "none", "kind_of_order_is_decided_in_this_method": true, "net_moment_μB_per_formula_unit": 0.0}, "ground_state": {"method": "r²SCAN", "program": "dft", "energy_above_hull_meV_per_atom": 72}, "notes_on_the_results": {"notes": ["No lower state came from starting with parallel or opposed spins.", "By the formula's charges, there are holes on its Cu or its anions, which r²SCAN may spread too far. So the real crystal may have moments or a gap, as most other salts with such holes do in our calculations."]}}